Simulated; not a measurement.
{"subject": "Diffusion of one Ti adatom at a B step (with a triangular microfacet) of Ag(111)", "series": ["Adatoms at a B step (with a triangular microfacet) of Ag(111), in which the adatom changes", "Ti adatoms at a B step (with a triangular microfacet) of metals' close-packed faces, in which the substrate's metal changes"], "substrate": "The cell has Ag₉₆ and one adatom, in 11.53 × 13.52 Å at 90°, and is 25.5 Å high. It was cut from the fcc crystal (a = 4.077 Å in r²SCAN+rVV10), with close-packed rows along x, and its lowest 48 atoms are held. The slab is the vicinal (3 3 2) face, whose straight steps have no kinks and lie only five or six rows apart. The clean slab was relaxed in each semilocal method, also from one random shake, which found nothing lower by over 0.02 eV. No other reconstruction was tried, whatever the real face does.", "method": {"r²SCAN+rVV10": "Plane-wave PAW in the DFT code, with a cutoff of 450 eV (the middle of a smooth one), 3 × 3 k-points centred on Γ, Gaussian smearing of 0.15 eV extrapolated to zero, and a dipole correction. Spin is collinear, with a free moment. Each site and saddle is converged to 0.03 eV/Å on DFT's own forces, and each saddle's DFT curvature along its path is negative or nearly zero, unless a doubt says otherwise. Forces had an SCF tolerance of 1e-6 eV an atom, which is looser than the default. Each energy had the default, and the program's search for lower electronic states.", "PBEsol": "Converged in the same way at its own lattice constant (-0.6%), with a cutoff of 420 eV. Its points began at r²SCAN+rVV10's, and it had no search of its own for other sites or paths.", "RPBE": "Converged in the same way at its own lattice constant (+3.3%), with a cutoff of 420 eV. r²SCAN+rVV10's points didn't give its barriers, so it had a search of its own, from those paths.", "search": "The learned potential PET-MAD-S v1.6.0 and then PET-OMat-S v1.0.0, corrected to this case's 75 r²SCAN+rVV10 points, proposed the structures. From 19 unlike places it found 5 sites and traced 4 paths between sites, and 1 exchange with one surface atom, of which DFT followed the lowest if it came within about 0.6 eV of the hops. Every energy here is DFT's, but which sites a saddle joins, and the stability of each point in other directions, rest on that corrected potential.", "left_out": "The energies have no zero-point or thermal part, and no spin–orbit coupling. The cell is neutral, and the surface has no defects but those named."}, "known_errors": ["Against 5 measured barriers along steps, r²SCAN+rVV10's median error is 35% (0.27 eV), and against 10 measured Ehrlich–Schwoebel barriers it is 0.15 eV (120% of their mean size), with 0.68 eV the worst. PBEsol's are 39% and 136%, and RPBE's 30% and 98%. Always guessing the median measured value would err by 18% and 0.05 eV (44%), so both miss our marks. It was noticed afterwards that one measured descent probably counts from a trap at the step's brink. Counted so, r²SCAN+rVV10's median error falls to 0.10 eV (85%), which still misses. Real steps have kinks, at which descent can be easier. On flat faces, mostly of metals, r²SCAN+rVV10's barriers have a median error of 26% against 87 measurements, which misses our mark of 20%.", "Against 26 measured adsorption energies of metal atoms, nearly all on metals, r²SCAN+rVV10's median error is 26% (0.53 eV; always guessing the measured median gives 15%), and it binds too strongly in 21. That misses our mark of 10%.", "A harder search from other starts, begun on another potential, was made for 7 random cases of this sort (1 slower one had not ended, and may do worse). It changed none of 27 barriers by over 0.03 eV, and 1 more had a value in only one of the searches. Rearranged structures are only met by chance, and it met one over 0.1 eV below the usual search's lowest in none of those cases.", "In 4 random cases at steps, one more layer with a finer k-mesh and more vacuum changed barriers by a mean of 0.02 eV (4% of their mean size) and at most 0.05 eV, and adsorption energies by a mean of 0.01 eV (1% or less of their mean size) and at most 0.01 eV. It changed one case's Ehrlich–Schwoebel barriers by more, from +0.09 to -0.06 eV by a hop, and from -0.07 to -0.16 by exchange. Wider terraces weren't tried. "], "meanings": "An adsorption energy is from the clean slab and the free atom, and is negative where the atom binds. The terrace's hop runs along the step, between the first and second rows behind the edge's own. A barrier for descending counts from the lowest site at the brink, or from the terrace's if the brink has none. An Ehrlich–Schwoebel barrier is the descent's saddle less that of the terrace's hop. In an exchange the adatom takes the place of an atom of the edge, and pushes it out to the step's foot. Exchange on the terrace and along the foot isn't covered, though on some (100) faces it is the terrace's easier move. Here the descents count from the brink in RPBE, but from the terrace in r²SCAN+rVV10 and PBEsol, so those barriers aren't like for like.", "doubts": ["Some of these results are doubtful; see the notes after them."], "energies_eV": {"barrier for hopping on the terrace": {"r²SCAN+rVV10": 0.004, "PBEsol": 0.015, "RPBE": 0.025}, "barrier for hopping along the step's foot": {"r²SCAN+rVV10": 0.248, "PBEsol": 0.276, "RPBE": 0.233}, "barrier for descending by a hop": {"r²SCAN+rVV10": 0.585, "PBEsol": 0.709, "RPBE": 0.558}, "Ehrlich–Schwoebel barrier, by a hop": {"r²SCAN+rVV10": 0.581, "PBEsol": 0.695}, "barrier for descending by exchange": {"r²SCAN+rVV10": 0.06, "PBEsol": 0.036, "RPBE": 0.003}, "Ehrlich–Schwoebel barrier, by exchange": {"r²SCAN+rVV10": 0.056, "PBEsol": 0.021}, "energy at the step's foot, from the terrace": {"r²SCAN+rVV10": -0.773, "PBEsol": -0.858}, "adsorption energy at the step's foot": {"r²SCAN+rVV10": -3.431, "PBEsol": -4.055, "RPBE": -2.961}, "adsorption energy in the rearranged structure": {"r²SCAN+rVV10": -3.665}}, "agreement_between_methods": ["The barrier for hopping along the step's foot spans 0.043 eV among these 3 methods, or 17% of their mean size.", "The adsorption energy at the step's foot spans 1.094 eV among these 3 methods, or 31% of their mean size.", "Of descent by a hop and descent by exchange, descent by exchange is lower in r²SCAN+rVV10, PBEsol and RPBE."], "rates_per_second": {"about": "At 25, 100, 250 and 400 °C, for crossing one copy of that saddle from the site that its barrier counts from, by transition-state theory with no tunnelling or recrossing. Every method takes r²SCAN+rVV10's prefactors, which treat the adatom alone, on a held slab, as a quantum harmonic oscillator. The prefactors haven't been checked against measurements, and an error of 0.1 eV in a barrier changes a rate 49-fold at 25 °C and 5.6-fold at 400 °C.", "hopping on the terrace": {"prefactor": "1.6e12, 1.6e12, 1.6e12, 1.6e12 (from vibrations of 2.2, 2.5 and 5.1 THz at the site, and 3.2 and 5.3 THz across the saddle)", "note": "The barrier is under 3 kT from 25 °C in r²SCAN+rVV10, PBEsol and RPBE. The motion is then no longer by separate hops, and the rate is only a scale.", "r²SCAN+rVV10": "1.4e12, 1.4e12, 1.5e12, 1.5e12", "PBEsol": "9.0e11, 1.0e12, 1.2e12, 1.3e12", "RPBE": "6.1e11, 7.4e11, 9.3e11, 1.1e12", "fastest_over_slowest": "2.3, 1.9, 1.6, 1.4"}, "hopping along the step's foot": {"prefactor": "2.4e12, 2.4e12, 2.4e12, 2.4e12 (from vibrations of 2.8, 4.2 and 4.9 THz at the site, and 4.5 and 5.2 THz across the saddle)", "r²SCAN+rVV10": "1.5e8, 1.1e9, 9.8e9, 3.3e10", "PBEsol": "5.2e7, 4.5e8, 5.3e9, 2.1e10", "RPBE": "2.8e8, 1.7e9, 1.4e10, 4.3e10", "fastest_over_slowest": "5.3, 3.8, 2.6, 2.1"}, "descending by a hop": {"prefactor": "2.0e12, 1.9e12, 1.9e12, 1.9e12 (from vibrations of 2.2, 2.5 and 5.1 THz at the site, and 3.1 and 4.7 THz across the saddle)", "r²SCAN+rVV10": "2.5e2, 2.4e4, 4.5e6, 8.1e7", "PBEsol": "2.0e0, 5.2e2, 2.9e5, 9.6e6", "RPBE": "7.2e2, 5.7e4, 8.2e6, 1.3e8", "fastest_over_slowest": "3.6e2, 1.1e2, 28, 14"}, "descending by exchange": {"prefactor": "1.6e12, 1.6e12, 1.6e12, 1.6e12 (assumed to be that for hopping on the terrace, so these rates may be tenfold off or more)", "note": "The barrier is under 3 kT from 25 °C in r²SCAN+rVV10, PBEsol and RPBE. The motion is then no longer by separate hops, and the rate is only a scale.", "r²SCAN+rVV10": "1.6e11, 2.5e11, 4.3e11, 5.8e11", "PBEsol": "4.0e11, 5.3e11, 7.3e11, 8.7e11", "RPBE": "1.4e12, 1.5e12, 1.5e12, 1.5e12", "fastest_over_slowest": "9.2, 5.9, 3.5, 2.7"}}, "sites_and_saddles_in_r²SCAN+rVV10": {"terrace site": {"nearest_neighbours_A": "2 Ag at 2.69, 1 Ag at 2.73", "distance_beyond_the_edge's_row_A": -4.21, "height_over_the_edge's_row_A": 2.15, "most_displaced_atom_of_the_slab": "Ag, by 0.08 Å", "adatom's_Bader_charge_e": 0.89, "adatom's_Hirshfeld_moment_muB": 2.19, "cell's_moment_muB": 2.23, "change_in_the_work_function_eV": -0.53, "atoms_around_the_adatom_A": "Ti 0.00 0.00 0.00; Ag -1.49 -0.36 -2.21; Ag 1.50 -0.36 -2.20; Ag 0.00 2.12 -1.72; Ag 0.00 -2.76 -2.51; Ag -2.86 2.06 -1.67; Ag 2.86 2.06 -1.67"}, "saddle on the terrace": {"energy_over_the_terrace_site_eV": 0.004, "nearest_neighbours_A": "1 Ag at 2.63, 1 Ag at 2.64, 1 Ag at 3.00, 1 Ag at 3.15", "distance_beyond_the_edge's_row_A": -3.75, "height_over_the_edge's_row_A": 2.11, "most_displaced_atom_of_the_slab": "Ag, by 0.18 Å", "adatom's_Bader_charge_e": 0.92, "adatom's_Hirshfeld_moment_muB": 2.12, "cell's_moment_muB": 2.12, "change_in_the_work_function_eV": -0.53, "adatom's_rough_share_of_the_motion_along_the_path": 0.96, "atoms_around_the_adatom_A": "Ti 0.00 0.00 0.00; Ag -0.88 -0.86 -2.32; Ag 0.69 1.75 -1.86; Ag 2.00 -0.78 -2.09; Ag -2.18 1.56 -1.64; Ag 0.61 -3.24 -2.59"}, "saddle of the descent by a hop": {"energy_over_the_terrace_site_eV": 0.585, "nearest_neighbours_A": "2 Ag at 2.67", "distance_beyond_the_edge's_row_A": 1.09, "height_over_the_edge's_row_A": 1.87, "most_displaced_atom_of_the_slab": "Ag, by 0.09 Å", "adatom's_Bader_charge_e": 0.73, "adatom's_Hirshfeld_moment_muB": 2.59, "cell's_moment_muB": 2.66, "change_in_the_work_function_eV": -0.54, "adatom's_rough_share_of_the_motion_along_the_path": 0.82, "atoms_around_the_adatom_A": "Ti 0.00 0.00 0.00; Ag -1.52 -0.77 -2.05; Ag 1.52 -0.77 -2.05; Ag 0.00 -3.15 -2.35; Ag 0.00 0.61 -4.02; Ag 4.33 -0.75 -2.02; Ag -4.34 -0.75 -2.02"}, "saddle of the descent by exchange": {"energy_over_the_terrace_site_eV": 0.06, "nearest_neighbours_A": "1 Ag at 2.64, 1 Ag at 2.65, 1 Ag at 2.82, 1 Ag at 3.11", "distance_beyond_the_edge's_row_A": -1.09, "height_over_the_edge's_row_A": 1.88, "most_displaced_atom_of_the_slab": "Ag, by 0.64 Å", "adatom's_Bader_charge_e": 0.94, "adatom's_Hirshfeld_moment_muB": 2.09, "cell's_moment_muB": 2.1, "change_in_the_work_function_eV": -0.43, "adatom's_rough_share_of_the_motion_along_the_path": 0.24, "atoms_around_the_adatom_A": "Ti 0.00 0.00 0.00; Ag -0.44 2.04 -1.62; Ag 1.14 -1.16 -2.09; Ag -1.76 -1.01 -1.95; Ag 2.32 1.33 -1.58; Ag -3.19 1.39 -1.63; Ag -0.36 0.31 -4.13"}, "site at the step's foot": {"energy_over_the_terrace_site_eV": -0.773, "nearest_neighbours_A": "1 Ag at 2.74, 1 Ag at 2.79, 1 Ag at 2.80, 1 Ag at 2.85, 1 Ag at 2.86", "distance_beyond_the_edge's_row_A": 2.49, "height_over_the_edge's_row_A": -0.07, "most_displaced_atom_of_the_slab": "Ag, by 0.14 Å", "adatom's_Bader_charge_e": 1.06, "adatom's_Hirshfeld_moment_muB": 1.93, "cell's_moment_muB": 2.14, "change_in_the_work_function_eV": -0.2, "atoms_around_the_adatom_A": "Ti 0.00 0.00 0.00; Ag -0.01 -1.15 -2.49; Ag 1.45 1.35 -1.97; Ag -1.46 1.35 -1.97; Ag 1.42 -2.45 -0.33; Ag -1.43 -2.45 -0.33; Ag 2.87 -1.08 -2.34; Ag -2.88 -1.08 -2.35; Ag -0.01 3.74 -1.52"}, "saddle along the step's foot": {"energy_over_the_terrace_site_eV": -0.525, "nearest_neighbours_A": "1 Ag at 2.61, 1 Ag at 2.64, 2 Ag at 2.92", "distance_beyond_the_edge's_row_A": 2.43, "height_over_the_edge's_row_A": -0.08, "most_displaced_atom_of_the_slab": "Ag, by 0.24 Å", "adatom's_Bader_charge_e": 1.02, "adatom's_Hirshfeld_moment_muB": 1.99, "cell's_moment_muB": 2.24, "change_in_the_work_function_eV": -0.2, "adatom's_rough_share_of_the_motion_along_the_path": 0.88, "atoms_around_the_adatom_A": "Ti 0.00 0.00 0.00; Ag 0.00 1.52 -2.12; Ag 0.00 -2.63 -0.27; Ag 1.42 -1.04 -2.33; Ag -1.42 -1.04 -2.33; Ag 2.85 1.37 -1.90; Ag -2.85 1.37 -1.90; Ag 2.83 -2.39 -0.31; Ag -2.83 -2.39 -0.31"}, "rearranged structure": {"energy_over_the_terrace_site_eV": -1.007, "nearest_neighbours_A": "1 Ag at 2.82, 1 Ag at 2.83, 2 Ag at 2.85, 1 Ag at 2.89, 2 Ag at 2.90, 1 Ag at 2.91", "distance_beyond_the_edge's_row_A": 0.1, "height_over_the_edge's_row_A": 0.01, "most_displaced_atom_of_the_slab": "Ag, by 2.94 Å, with its neighbours 1 Ag at 2.75, 2 Ag at 2.79, 1 Ag at 2.84, 1 Ti at 2.85 Å", "adatom's_Bader_charge_e": 1.18, "adatom's_Hirshfeld_moment_muB": 1.74, "cell's_moment_muB": 2.18, "change_in_the_work_function_eV": -0.06, "atoms_around_the_adatom_A": "Ti 0.00 0.00 0.00; Ag -1.46 1.27 -2.05; Ag -0.01 -1.23 -2.54; Ag 1.57 2.35 0.38; Ag 1.44 1.23 -2.13; Ag 1.42 -2.49 -0.36; Ag 2.90 -0.09 0.02; Ag -2.90 -0.12 -0.04; Ag -1.44 -2.51 -0.36; Ag -0.01 3.68 -1.57; Ag 2.87 -1.25 -2.55; Ag -2.88 -1.24 -2.57"}}, "clean_surface": {"work_function_eV": {"r²SCAN+rVV10": 4.37, "PBEsol": 4.46, "RPBE": 4.12}}, "free_atom": {"moment_muB": {"r²SCAN+rVV10": 4.0, "PBEsol": 4.0, "RPBE": 3.7}, "note": "Each is that method's lowest state, while the real atom has 2 unpaired electrons (by ASE's table)."}, "notes_on_the_results": {"doubts": ["The search met a structure in which the atom has gone beneath the surface, or displaced or reacted with its atoms, and which is 0.23 eV lower in r²SCAN+rVV10 and 0.49 eV lower in RPBE. So any barriers are those of a metastable adatom. In r²SCAN+rVV10 that structure is the exchange's end."]}, "run_times": ["r²SCAN+rVV10 relaxation of a bulk metal in the DFT code (1 atoms): 8 s on 8 vCPUs (AMD EPYC).", "r²SCAN+rVV10 relaxation of a clean slab (96 atoms): 615 s on 16 vCPUs (AMD EPYC).", "search for sites and paths on the learned potential PET-MAD-S v1.6.0 (97 atoms): 652 s on 8 vCPUs (AMD EPYC).", "r²SCAN+rVV10 single points that steer the search in the DFT code, 12 runs (97 atoms): 22 to 47 s each on one H100.", "search for sites and paths on the learned potential PET-OMat-S v1.0.0, corrected to the DFT points so far, 12 runs (97 atoms): 104 to 815 s each on 8 vCPUs (AMD EPYC, Intel Xeon).", "r²SCAN+rVV10 points that settle a minimum, and its search for lower states, in the DFT code, 7 runs (97 atoms): 50 to 213 s each on one H100.", "r²SCAN+rVV10 points that settle a saddle, and its search for lower states, in the DFT code, 6 runs (97 atoms): 96 to 1,242 s each on one H100.", "r²SCAN+rVV10 single point of a clean slab, with the search for lower states, in the DFT code (96 atoms): 610 s on 16 vCPUs (AMD EPYC).", "r²SCAN+rVV10 states of a free atom in the DFT code (1 atoms): 146 s on 8 vCPUs (AMD EPYC).", "r²SCAN+rVV10 single points for the adatom's vibrations in the DFT code, 5 runs (97 atoms): 92 to 187 s each on one H100.", "PBEsol relaxation of a bulk metal in the DFT code (1 atoms): 8 s on 8 vCPUs (AMD EPYC).", "PBEsol relaxation of a clean slab, 2 runs (96 atoms): 49 to 337 s each on 16 vCPUs (AMD EPYC).", "PBEsol single point of a clean slab, with the search for lower states, in the DFT code (96 atoms): 371 s on 16 vCPUs (AMD EPYC).", "PBEsol states of a free atom in the DFT code (1 atoms): 24 s on 8 vCPUs (AMD EPYC).", "PBEsol points that settle a saddle, and its search for lower states, in the DFT code, 4 runs (97 atoms): 52 to 75 s each on one H100.", "PBEsol points that settle a minimum, and its search for lower states, in the DFT code, 2 runs (97 atoms): 47 to 51 s each on one H100.", "RPBE relaxation of a bulk metal in the DFT code (1 atoms): 8 s on 8 vCPUs (AMD EPYC).", "RPBE relaxation of a clean slab, 2 runs (96 atoms): 40 to 499 s each on 16 vCPUs (AMD EPYC).", "RPBE single point of a clean slab, with the search for lower states, in the DFT code (96 atoms): 484 s on 16 vCPUs (AMD EPYC).", "RPBE states of a free atom in the DFT code (1 atoms): 65 s on 8 vCPUs (AMD EPYC).", "RPBE points that settle a saddle, and its search for lower states, in the DFT code, 9 runs (97 atoms): 63 to 383 s each on one H100.", "RPBE points that settle a minimum, and its search for lower states, in the DFT code, 6 runs (97 atoms): 39 to 85 s each on one H100.", "RPBE single points that steer the search in the DFT code, 5 runs (97 atoms): 21 to 57 s each on one H100."]}